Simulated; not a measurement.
{"formula": "Sr2RuO4", "space_group": "I4/mmm", "property": "sound speeds, the Debye temperature, and rough estimates of the thermal conductivity", "method": {"name": "Christoffel's equation for sound, starting from the crystal as relaxed in r²SCAN+D4", "program": "dft", "run_in": "r²SCAN+D4", "by_quantity": ["Debye temperature, longitudinal speed of sound, transverse speed of sound: r²SCAN+D4, from the elastic constants"], "in_general": "The elastic constants, from strained cells in the ground state's own method, give the speeds and the Debye temperature. Cahill's model gives the conductivity of a glass, and Slack's formula a rough one for the crystal, with no scattering calculated and the anharmonicity guessed from Poisson's ratio. In our test on 51 measured crystals, with r²SCAN's elastic constants, Slack's was typically off by a factor of 2.6, either way. The ground state's own program gives the stresses. Our own scripts fit the elastic constants to them, and apply the published formulas.", "caveats": ["The ground state's runs didn't search the filling of the open d or f shell, so a state of lower energy, perhaps with a gap, may have been missed."]}, "values": {"longitudinal_sound_speed_of_a_polycrystal_in_km/s": 6.56, "shear_sound_speed_of_a_polycrystal_in_km/s": 3.66, "Debye_mean_of_the_sound_speeds_in_km/s": 4.04, "highest_sound_speed_in_any_direction_in_km/s": 7.36, "lowest_sound_speed_in_any_direction_in_km/s": 3.16, "acoustic_impedance_of_a_polycrystal_in_MRayl": 38.9, "Debye_temperature_from_the_elastic_constants_in_K": 504, "least_lattice_thermal_conductivity_at_300_K_by_Cahill's_model_in_W/(m_K)": 1.13, "lattice_thermal_conductivity_at_300_K_by_Slack's_formula_in_W/(m_K)": null}, "structure": {"cell": {"a": 3.883, "c": 12.661}, "sites": [["Sr", "4e", 0, 0, 0.3537], ["Ru", "2a", 0, 0, 0], ["O", "4c", 0, 0.5, 0], ["O", "4e", 0, 0, 0.162]], "relaxed_in": "r²SCAN+D4", "starting_structure": "a measured one from the Crystallography Open Database"}, "notes_on_the_results": {"notes": ["Sound, from the elastic constants by the DFT code's r²SCAN+D4: in a polycrystal 6.56 km/s lengthwise and 3.66 in shear, from a bulk modulus of 149 GPa, a shear modulus of 79.4 GPa and a density of 5.92 g/cm³. Its acoustic impedance is 38.9 MRayl.", "The three waves' speeds in km/s are 7.36, 3.32 and 3.16 along a; 6.60, 3.32 and 3.32 along c. Over all directions they range from 3.16 to 7.36.", "Debye temperature: 504 K, from a mean speed of 4.04 km/s, which is over the single crystal's directions and weights the slowest waves most.", "Cahill's model gives 1.13 W/(m K) at 300 K for the conductivity that its lattice would have as a glass, which is roughly the least that it could have.", "In r²SCAN+D4 it is a metal, whose electrons carry and scatter heat, so Slack's estimate is left out.", "A scan of these strained cells with the program dftd4 found no sharp step in D4."]}, "run_times": {"this_calculation": ["r²SCAN+D4 relaxation in a fixed cell for the elastic constants, 5 runs (7 atoms, 17×17×17 k-mesh, spin-polarised): from 60 s (3 steps) to 7.7 min (5 steps) on 16 vCPUs, summing to 21 min.", "dftd4, D4 dispersion coefficients under strain (7 atoms): 1 s on 4 vCPUs (AMD EPYC).", "Together these used 5.5 vCPU-hours."]}}